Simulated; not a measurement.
{"formula": "Sr3PbS4", "space_group": "Pmmm", "property": "relaxed structure and formation energy", "method": {"name": "r²SCAN+rVV10", "program": "dft"}, "notes": ["A learned potential took the relaxation's first steps, and DFT finished it. No distortion of lower symmetry was looked for, except any that an order of spins or orbitals brings, so the crystal may be unstable against one.", "The values with spin–orbit coupling rest on a further run, with no atom moved. All the others leave it out. In our tests on four compounds of Pb, formation energies lay 0.12 eV per atom below measured enthalpies on average without the coupling, and 0.03 below with it.", "The hull is built from a list of measured and predicted phases of these elements, in the same method. Most of those were relaxed by a learned potential and then loosely by DFT, which in a few left the potential's cell as it was.", "Without spin–orbit coupling, which lowers free atoms of Tl, Pb, Bi and Po, the cohesive energy is too high.", "A label such as Sr1 counts that element's sites, in the structure's order.", "The formation energy is relative to fcc Sr (ferromagnetic in r²SCAN+rVV10, unlike the real metal; the moments lower that metal by about 8 meV per Sr atom), fcc Pb and orthorhombic S₈.", "The relaxed crystal is itself among the listed phases, one from the Materials Project.", "The gap in r²SCAN+rVV10 is typically 20 to 30% too narrow, by our tests.", "With spin–orbit coupling a gap in r²SCAN+rVV10 is usually too narrow, so it needn't be nearer the real one than the gap without."], "values": {"formation_energy_eV_per_atom": -2.035, "energy_above_hull_meV_per_atom": 8, "cohesive_energy_eV_per_atom": 4.69, "band_gap_eV": 2.48, "gap_is_direct": false, "least_direct_gap_eV": 2.62, "density_g_per_cm3": 4.6, "volume_Å3_per_atom": 27.01, "magnetic_order": "none", "formation_energy_with_spin_orbit_eV_per_atom": -2.003, "band_gap_with_spin_orbit_eV": 1.87, "least_direct_gap_with_spin_orbit_eV": 1.87, "dimensions_of_bonding": 3, "is_polar": false, "nearest_neighbours_Å": {"Sr–S": 2.99, "Pb–S": 3.0}, "neighbours": {"Sr1": "6 S (4 at 2.99 and 2 at 3.00 Å) [SrS₆ octahedron]", "Sr2": "6 S (2 at 2.99, 2 at 3.00 and 2 at 3.01 Å) [SrS₆ octahedron]", "Pb": "6 S (2 at 3.00 and 4 at 3.01 Å) [PbS₆ octahedron]", "S1": "6 Sr (2 at 3.00 and 4 at 3.01 Å)", "S2": "4 Sr at 2.99 Å and 2 Pb at 3.00 Å", "S3": "4 Sr (2 at 2.99 and 2 at 3.00 Å) and 2 Pb at 3.01 Å"}, "lowest_mixture_of_other_formulas": [{"formula": "SrS", "space_group": "Fm-3m", "share_of_atoms": 0.5, "formation_energy_eV_per_atom": -2.489, "structure_is_from": "the Materials Project"}, {"formula": "SrPbS2", "space_group": "P4/mmm", "share_of_atoms": 0.5, "formation_energy_eV_per_atom": -1.591, "structure_is_from": "OQMD"}], "energy_above_that_mixture_meV_per_atom": 6}, "structure": {"cell": {"a": 4.244, "b": 5.993, "c": 8.496}, "sites": [["Sr", "1a", 0, 0, 0], ["Sr", "2t", 0.5, 0.5, 0.2515], ["Pb", "1c", 0, 0, 0.5], ["S", "1e", 0, 0.5, 0], ["S", "1g", 0, 0.5, 0.5], ["S", "2s", 0.5, 0, 0.2486]], "relaxed_in": "r²SCAN+rVV10", "before_relaxation": {"source": "a calculated one from the Materials Project", "space_group": "Pmmm", "cell": {"a": 4.267, "b": 6.025, "c": 8.54}, "sites": [["Sr", "1a", 0, 0, 0], ["Sr", "2t", 0.5, 0.5, 0.2516], ["Pb", "1c", 0, 0, 0.5], ["S", "1e", 0, 0.5, 0], ["S", "1g", 0, 0.5, 0.5], ["S", "2s", 0.5, 0, 0.2483]]}}, "notes_on_the_results": {"notes": ["Through its 6 S, Sr1 shares edges with 10 Sr and 2 Pb, and corners with 2 Sr (Sr–S–Sr 180°) and 4 Pb. Through its 6 S, Sr2 shares edges with 8 Sr and 4 Pb, and corners with 6 Sr (Sr–S–Sr 179 to 180°). Through its 6 S, Pb shares edges with 10 Sr and 2 Pb, and corners with 4 Sr and 2 Pb (Pb–S–Pb 180°).", "The crystal lies 8 meV per atom above another structure of this formula, one from our own calculations in space group Pm-3m. That structure has a formation energy of −2.042 eV per atom and 27.0 Å³ per atom, and is listed with 8 atoms in its primitive cell. On its own mesh of k-points, that structure's gap is 1.7 eV in r²SCAN+rVV10.", "No moments survive from a start with parallel spins.", "The band gap is indirect, from the zone-boundary point k = (0, 0.5, 0.5) to the zone-boundary point k = (0.5, 0.5, 0). The least direct gap lies at the zone-boundary point k = (0, 0.5, 0.5). Here k is in the reciprocal axes of the conventional cell."], "on_the_method": {"known_error": "On compounds with a large volume per atom in our tests, it missed measured formation enthalpies by 0.06 eV per atom and volumes by 1.7% on average. Its competing phases and elements may have used any of our builds. Put on one zero, their energies agreed within 0.13 meV per atom in nine of ten, but about one magnetic run in fifty ended in another state."}}, "run_times": {"relaxation_and_ground_state": ["r²SCAN+rVV10 single point, 2 runs (8 atoms): 6 s (36 k-points) and 8 s (54 k-points, spin-polarised) on 4 vCPUs (Intel Xeon).", "r²SCAN+rVV10 relaxation (8 atoms, 54 k-points, 5 steps): 21 s on 4 vCPUs (Intel Xeon).", "r²SCAN+rVV10 relaxation (8 atoms, 180 k-points, 3 steps): 8 s on 16 vCPUs (Intel Xeon).", "r²SCAN+rVV10 single point with band energies, 3 runs (8 atoms, 54 k-points): from 10 s (bands at 24 k-points) to 12 s (bands at 6 k-points) on 4 vCPUs (Intel Xeon), summing to 33 s.", "r²SCAN+rVV10+SOC single point with band energies, 2 runs (8 atoms, 36 k-points): 4 s (bands at 12 k-points) and 9 s (with a search for the band edges over many further k-points) on 16 vCPUs (AMD EPYC).", "Together these used 10 vCPU-minutes."]}}